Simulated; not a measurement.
{"property": "core-level binding energies and their shifts (XPS)", "surface": "bare Cu(111)", "species": "tBuNHNH2 (tert-butylhydrazine), adsorbed whole. 2 of its N are each bonded to 1 Cu of the surface.", "structure_from": "r²SCAN+rVV10 in our DFT code relaxed it, after a search with a learned potential. It's the lowest structure found in which the adsorbate stays whole, and its reactions, which may lead lower, weren't searched for. In that functional it lies at -1.37 eV from the clean slab and the free adsorbate.", "series": ["Core levels after adsorption of the hydrazines on bare Cu(111), changing the alkyl groups", "Core levels after adsorption of tBuNHNH2 on the metals, nitrides and oxides that meet in selective deposition, changing the surface"], "slab": "The slab was cut from the bulk crystal, with 4 atomic layers. The lowest 2 are held at the bulk's places. Here its cell has 64 Cu, 4 C, 2 N and 12 H in all, on 0.88 nm², which makes 1.14 of the added species per nm².", "definition": "A binding energy is the energy that takes one electron out of that atom's core shell, with the other electrons relaxed and the nuclei held, as in the main line of an X-ray photoelectron spectrum (XPS). It counts from the Fermi level. For a shift from a gas, the clean face's work function is added. A shift is this line less the other, so that a positive one is a higher binding energy. Its initial-state part is the change in the depth of the shell's Kohn–Sham level without a hole, and its final-state part is the rest, which is negative where the hole is better screened. Satellites, multiplets and vibrations are left out.", "method": "Plane-wave PAW DFT in VASP 6.6.1, in r²SCAN, RPBE and PBEsol, all on that one structure, with a cutoff of 450 eV, real-space projectors, Gaussian smearing of 0.15 eV, a shifted 4×4 mesh, and the Coulomb kernel cut off across the vacuum. The PAW files are Cu, C, N_GW and H. Each energy is the difference of two self-consistent total energies, with and without the hole (ΔSCF). The hole is spherical and has no spin, and the rest of the core is frozen. The runs have no spin. The electron goes to the Fermi level. Our own classical correction, for a charge and its mirror image with the calculated dipole, takes out the repulsion of the hole's periodic images. Charges are Bader's, from critic2, and count the hole's own. They're only a rough guide to a shift, since a hole makes its atom's basin swell, and the border between two atoms of one element moves easily. So a species' gain of Bader electrons overstates what the hole draws from the slab, most of all where its atom is bonded to the surface. A bond here is a distance within about 0.4 Å of the sum of two covalent radii.", "scale": "The calculation gives only differences, so each functional is made to match one measured line of each element, which no shift depends on: N 1s at 405.52 eV in NH3 gas (as given by Jana and Herbert, 2023); C 1s at 290.84 eV in CH4 gas (as given by Wang and Chong, 2025); Cu 2p3/2 at 932.7 eV from the Fermi level in copper (as given by the X-Ray Data Booklet).", "known_errors": "Our lab check was on faces of metals, clean and with atoms or small molecules. r²SCAN missed 19 measured shifts of the substrate's own top atoms by 0.07 eV on average, or 20% of their mean size (RPBE by 0.06 eV and PBEsol by 0.06 eV), and by 0.1 at most, and had the right sign in 15 of the 15 of 0.2 eV or more. It missed 34 binding energies by 0.20 eV on average, or 0.05% (RPBE by 0.26 eV and PBEsol by 0.27 eV), and by 0.7 at most. In a change of those from one species or surface to another it missed by 0.29 eV, or 23% of the changes' mean size. That met our own marks. It had no case like this one, with such a species on this sort of substrate, so these values' errors may be larger. On the molecules by which we chose the PAW files, r²SCAN's shifts differed on average from those of all-electron PySCF, whose whole core relaxes, by 0.04 eV for N (1%; 8 molecules; 0.02 eV in the final-state part alone), 0.05 eV for C (1%; 10 molecules; 0.03 eV in the final-state part alone) and 0.09 eV for Cu (16%; 3 molecules; 0.10 eV in the final-state part alone). In tests on Al, Cu or Ru, a line moved by 0.02 eV on average and 0.07 at most with the holes twice as far apart, at the same coverage (6 holes, in PBEsol); by 0.01 eV on average and 0.02 at most with a finer k-mesh (6 holes, in PBEsol); by 0.04 eV on average and 0.14 at most with a cutoff of 600 eV and exact projectors (6 holes, in r²SCAN). At the top of a tall species the holes' distance moved one by 0.11 eV. No thicker slab of a metal was tested. No shift of a surface species from a free molecule was checked against measurements, and such a one also has the error of the face's vacuum level. The lines are for this coverage, and include the field of the species in the other cells. In three PBEsol tests outside metals, a quarter of the coverage moved a line by 0.14 to 0.37 eV, or 14 to 27% of the species' change to the vacuum level. A line also depends on its structure: bonds 0.02 Å shorter moved one molecule's Hf 4f by 0.22 eV.", "substrate": {"about": "Its own lines are of a hole in a supercell of 64 atoms of the bulk crystal, at the slab's calculated lattice. The scales' crystals have lattices of their own, so even a pure metal's line can differ a little from the one that sets its scale.", "binding_energy_eV": {"Cu 2p3/2": {"r²SCAN": 932.8, "RPBE": 932.81, "PBEsol": 932.81}}, "clean_face's_work_function_eV": {"r²SCAN": 4.85, "RPBE": 4.61, "PBEsol": 4.92}, "work_function_with_the_species_in_r²SCAN_eV": 3.05}, "lines": [{"line": "N 1s", "atom": "N1", "which_is": "N in tBuNHNH2, bonded to 2 H and N, and to Cu of the surface", "atoms_like_it_with_itself": 1, "bond_lengths_ang": {"H": [1.02, 1.02], "N": [1.45], "surface Cu": [2.11]}, "height_over_the_clean_face's_outermost_heavy_atom_ang": 2.1, "binding_energy_eV": {"r²SCAN": 400.82, "RPBE": 400.8, "PBEsol": 400.78}, "shifts": [{"from": "free tBuNHNH2's N bonded to 2 H and N", "eV": {"r²SCAN": 0.25, "RPBE": 0.05, "PBEsol": 0.23}, "initial-state_part_in_r²SCAN_eV": 3.18, "final-state_part_in_r²SCAN_eV": -2.93}], "in_r²SCAN": {"bader_charge_without_and_with_the_hole_e": [-0.83, -1.0], "species'_gain_of_bader_electrons_with_the_hole": 0.52, "correction_for_the_hole's_images_already_included_eV": -0.02}}, {"line": "C 1s", "atom": "C2", "which_is": "C in tBuNHNH2, bonded to N and 3 C", "atoms_like_it_with_itself": 1, "bond_lengths_ang": {"N": [1.5], "C": [1.52, 1.52, 1.53]}, "height_over_the_clean_face's_outermost_heavy_atom_ang": 3.4, "doubt": "With a hole in every cell the work function is under 2 eV, so the species probably draws too many electrons. In one such test, putting the holes twice as far apart cut those by 30%, and the line by 0.11 eV.", "binding_energy_eV": {"r²SCAN": 286.89, "RPBE": 286.91, "PBEsol": 286.9}, "shifts": [{"from": "free tBuNHNH2's C bonded to N and 3 C", "eV": {"r²SCAN": 0.51, "RPBE": 0.34, "PBEsol": 0.47}, "initial-state_part_in_r²SCAN_eV": 2.34, "final-state_part_in_r²SCAN_eV": -1.83}], "in_r²SCAN": {"bader_charge_without_and_with_the_hole_e": [0.35, -0.73], "species'_gain_of_bader_electrons_with_the_hole": 0.41, "correction_for_the_hole's_images_already_included_eV": -0.15}}, {"line": "N 1s", "atom": "N3", "which_is": "N in tBuNHNH2, bonded to H, N and C, and to Cu of the surface", "atoms_like_it_with_itself": 1, "bond_lengths_ang": {"H": [1.02], "N": [1.45], "C": [1.5], "surface Cu": [2.2]}, "height_over_the_clean_face's_outermost_heavy_atom_ang": 2.2, "binding_energy_eV": {"r²SCAN": 400.55, "RPBE": 400.55, "PBEsol": 400.57}, "shifts": [{"from": "free tBuNHNH2's N bonded to H, N and C", "eV": {"r²SCAN": 0.28, "RPBE": 0.08, "PBEsol": 0.26}, "initial-state_part_in_r²SCAN_eV": 3.1, "final-state_part_in_r²SCAN_eV": -2.82}], "in_r²SCAN": {"bader_charge_without_and_with_the_hole_e": [-0.77, -0.9], "species'_gain_of_bader_electrons_with_the_hole": 0.51, "correction_for_the_hole's_images_already_included_eV": -0.04}}, {"line": "C 1s", "atom": "C4", "which_is": "C in tBuNHNH2, bonded to 3 H and C", "atoms_like_it_with_itself": 3, "bond_lengths_ang": {"H": [1.09, 1.09, 1.09], "C": [1.52]}, "height_over_the_clean_face's_outermost_heavy_atom_ang": 3.5, "doubt": "With a hole in every cell the work function is under 2 eV, so the species probably draws too many electrons. In one such test, putting the holes twice as far apart cut those by 30%, and the line by 0.11 eV.", "binding_energy_eV": {"r²SCAN": 285.44, "RPBE": 285.45, "PBEsol": 285.34}, "shifts": [{"from": "free tBuNHNH2's C bonded to 3 H and C (the mean of 3 such atoms, at 290.14 eV in r²SCAN, which lie from 289.95 to 290.27)", "eV": {"r²SCAN": 0.15, "RPBE": -0.05, "PBEsol": 0.08}, "initial-state_part_in_r²SCAN_eV": 1.96, "final-state_part_in_r²SCAN_eV": -1.81}], "in_r²SCAN": {"bader_charge_without_and_with_the_hole_e": [-0.02, -1.12], "species'_gain_of_bader_electrons_with_the_hole": 0.44, "range_of_the_like_atoms'_initial-state_shifts_from_this_one_eV": [-0.03, 0.35], "correction_for_the_hole's_images_already_included_eV": -0.1}}, {"line": "Cu 2p3/2", "atom": "Cu5", "which_is": "surface Cu bonded to 9 Cu, and to N of the species", "atoms_like_it_with_itself": 2, "bond_lengths_ang": {"Cu": "2.50 to 2.61", "species N": [2.2]}, "height_over_the_clean_face's_outermost_heavy_atom_ang": 0.1, "binding_energy_eV": {"r²SCAN": 932.52, "RPBE": 932.52, "PBEsol": 932.52}, "shifts": [{"from": "the substrate's own line", "eV": {"r²SCAN": -0.28, "RPBE": -0.29, "PBEsol": -0.29}, "initial-state_part_in_r²SCAN_eV": -0.31, "final-state_part_in_r²SCAN_eV": 0.03}], "in_r²SCAN": {"bader_charge_without_and_with_the_hole_e": [0.13, 0.63], "range_of_the_like_atoms'_initial-state_shifts_from_this_one_eV": [0.0, 0.11], "correction_for_the_hole's_images_already_included_eV": 0.0}}], "agreement_of_the_functionals": {"shifts_whose_sign_they_agree_on": 2, "shifts_whose_sign_they_disagree_on": 0, "other_shifts_within_0.1_eV_of_zero_in_one_or_more": 3, "their_mean_span": "0.16 eV, or 53% of the shifts' mean size"}, "clean_face's_top_atoms'_binding_energies_in_r²SCAN_eV": ["Cu bonded to 9 Cu, 0.0 Å deep: 932.48", "Cu bonded to 12 Cu, 2.0 Å deep: 932.77"], "structure": {"about": "In Å, with z along the outward normal. The atoms with lines are numbered, and the rest of the species and the slab's nearest atoms follow.", "cell_ang": [[10.07, 0.0, 0.0], [-5.035, 8.721, 0.0], [0.0, 0.0, 22.0]], "atoms": ["N1 0.00 0.00 0.00", "C2 -2.10 0.06 1.34", "N3 -1.38 0.42 0.08", "C4 -2.31 -1.45 1.38", "Cu5 -2.03 0.16 -2.00", "C -3.44 0.78 1.26", "C -1.32 0.53 2.57", "H -2.87 -1.78 0.50", "H -1.37 -2.01 1.41", "H -2.88 -1.72 2.27", "H -4.02 0.43 0.40", "H -4.03 0.58 2.16", "H -3.31 1.86 1.17", "H -0.37 0.00 2.68", "H -1.11 1.60 2.51", "H -1.90 0.35 3.47", "H -1.34 1.44 0.02", "H 0.57 0.44 0.72", "H 0.02 -1.01 0.14", "Cu 0.56 0.18 -2.02", "Cu -0.73 2.42 -2.18", "Cu -4.53 0.17 -2.12", "Cu -3.27 -2.02 -2.12", "Cu -3.23 0.89 -4.12", "Cu -3.26 2.38 -2.14", "Cu -1.99 -1.27 -4.13", "Cu -0.74 -2.06 -2.18", "Cu -0.73 0.88 -4.10", "Cu 1.80 -2.03 -2.13", "Cu -4.51 -1.29 -4.15"]}, "run_times": ["the ground state of a slab in VASP, in PBEsol and then RPBE and then r²SCAN (82 atoms): 2,882 s on 16 vCPUs (Intel Xeon).", "a core hole of a slab in VASP, in PBEsol and then RPBE and then r²SCAN, 5 runs (82 atoms): 1,560 to 2,737 s each on 16 vCPUs (AMD EPYC, Intel Xeon)."]}